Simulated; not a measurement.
{"title": "A matched pair for the selective deposition of TiO₂: Ti(NMe₂)₄, with BuSH as the inhibitor, on Ru(0001) and on Si₃N₄", "precursor": "Ti(NMe₂)₄ [tetrakis(dimethylamido)titanium]", "inhibitor": "BuSH [butanethiol]", "co-reactant": "H₂O [water]", "series": ["Selective deposition: each precursor, after BuSH [butanethiol], on two surfaces. The first is bare Ru(0001), and the second is amorphous Si₃N₄ with 4.3 NH₂ and 4.3 NH per nm²", "Selective deposition: Ti(NMe₂)₄ [tetrakis(dimethylamido)titanium], after each inhibitor, on two surfaces. The first is bare Ru(0001), and the second is amorphous Si₃N₄ with 4.3 NH₂ and 4.3 NH per nm²"], "method": "Plane-wave PAW DFT, on periodic slabs. Learned potentials quenched any glass and proposed the poses and paths, and r²SCAN+rVV10 refined the lowest, so it gives the structures, bond lengths and charges. The other functionals' energies are single points on those structures, with hybrids only where the slab has a gap. A lower pose or path may exist, and only a few sorts of first reaction were searched. On a layer those were up to three sorts at what is left of the surface, and one attack on the inhibitor.", "known_errors": "Such calculations failed our test of whether they predict a measured selectivity. A kinetic rule, which we fixed beforehand, turned their energies into a call of growth on one surface, on the other, or with no selectivity. It was right for 22 of 50 published cases (44%), where always saying “no selectivity” is right for 25. Of the 25 selective cases it got 6 and had 3 backwards, and it called 9 of the other 25 selective. Where all the functionals agreed it was right for 19 of 38. On 24 further cases it got 11, as does that same guess. This tests the slabs, the energies and that rule together, and says nothing of any one energy's accuracy. The simpler comparisons of rates that are given here weren't tested themselves, and neither they nor the methods' agreement should be read as a forecast of whether or where a film grows. Each surface is one small, ideal patch, which is taken to stay as it is. A rate is that of the most reactive site that was found, however scarce, so a face with few such sites can seem as reactive as one with many. Steps, grain boundaries, dirt, later reactions, the precursor's decomposition in the gas and the growth of nuclei are left out, so a ratio of first steps' rates isn't a film's selectivity. This method's transition states missed our check against measurements: r²SCAN+rVV10 put 18 of 19, mostly of small molecules on silicon and metals, lower against the gas than experiments do, and was off by 0.38 eV on average (76% of their mean size, or 3.7 decades in a rate at 250 °C), and rev-vdW-DF2 by 0.30 eV (59%). A second check judged r²SCAN+rVV10's mean errors by pass marks that we fixed beforehand. Its measurements are mostly of small molecules, and its desorptions mostly of weakly bound ones, near 200 K. The 55 free-energy barriers to desorption from metals were 22% off, mostly too high, which passes, but is no better than guessing one value for all (rev-vdW-DF2 was 30% off, mostly too low, and misses). Without Au and Ag r²SCAN+rVV10's error is 32%, which would miss. The 31 on bare oxides and graphite were 18% off, which passes (rev-vdW-DF2 was 29% off, and misses). The 20 prefactors of desorption were 1.5 decades off, mostly too high, which only just passes, but is no better than guessing one value for all. The 16 free-energy barriers to a first reaction on metals were 26% off, mostly too low, which misses (rev-vdW-DF2 was 26% off, mostly too low, and misses). The 14 free-energy barriers to a layer's decomposition on metals were 51% off, mostly too high, which misses, and is no better than guessing one value for all (rev-vdW-DF2 was 50% off, and misses). The worst was four times too high, in a perfect layer that left its fragments no free site, and 3 more layers gave no value. The 10 chances that a precursor reacts at a collision were 4.2 decades off, too high in 8, which misses, and is no better than guessing one value for all (rev-vdW-DF2 was 4.0 decades off, too high in 8, and misses). About half of those references are our estimates from the dose that saturates a face, whereas the calculation is for its best site. The 12 chances that H₂ or CH₄ reacts at a collision with a metal were 1.6 decades off, too high in 12, which passes (rev-vdW-DF2 was 1.0 decades off, too high in 10, and passes). The 43 full layers' densities were 27% off, which misses. On metals the outcome was right for 42 of 43 molecules that react on heating, and 18 of 27 that leave whole, which misses. Another 5 of its slowest cases hadn't ended. No rate was checked for a precursor of Mo, Ru or Hf, on a native oxide, or for any precursor on a layer. The Si₃N₄ slab isn't in its lowest form. The values here count from the slab as it was prepared, unless they say otherwise.", "definitions": "Energies are electronic ones, in eV, with no zero-point term. A binding energy, a top and a reaction energy count from the surface and the molecule apart, and are negative where they lie lower. A reaction's top is its highest saddle, or what stands in for one, and its products may lie higher still. Its barrier is that top above the whole molecule's bound state, as it's given. No barrier was searched between that state and the gas or a path's start, so the desorption barrier is taken as the binding's size. A reaction's values are those of the site where its path was followed, and its product may lie lower at another. A table of the fastest reaction's rates takes each method's own fastest at each temperature. But on a layer each reaction's way in from the gas was followed too, and gives the top where it's the harder step. A layer's loss counts from the intact layer, with any co-reactant apart. It's that of one of the better-held molecules, so a weaker one may go sooner, and the last ones later. A method that has no value for it is given r²SCAN+rVV10's in the fates. Those and the uptakes are a freshly dosed layer's, before any co-reactant. A star marks what is bound to the surface, and ·H a molecule or ligand that has taken up a hydrogen.", "rates": {"about": "Rates are by transition-state theory, from each named method's energies on r²SCAN+rVV10's structures, with a value for each temperature. The spread is the range of the methods' logarithms. rev-vdW-DF2 and optB88-vdW are close kin, so their agreement shows little. Gases are ideal, with their translation, rigid rotation, symmetry number and spin. Calculated vibrations are r²SCAN+rVV10's harmonic ones, of the whole molecule and of the surface's light atoms that it engages. A small imaginary one counts as real, and any under 50 cm⁻¹ is raised to that. Estimated vibrations come from a rule of ours, which turns a gas's rigid motions into soft vibrations and is fitted to calculated ones, so their prefactors are only typical ones. On 919 calculated states, most of them outside that fit, it misses the free energy's thermal part by 12% on average (about 13-fold in a rate at 280 °C), and by far more with bulky ligands, so it's shifted to match a like calculated state where there is one. For a bulky precursor that is bonded or reacting on an insulator's layer, that shift instead comes from fits of ours to how tightly its structure is held, made on about 4,000 calculated states. With each face left out in turn, they miss those states' thermal part by 5% on average (about threefold in a rate at 250 °C). They're less sure in the most crowded states, and at a top that is no saddle. On a conductor's layer the same fits are used, and are less sure, since they were made on insulators. They're corrected there by half of their mean miss on the clean face, for that precursor or else for others. Every site is taken to cover 0.2 nm², to match the calculated one, to ignore its neighbours and to trap each molecule that strikes it while it's empty. Desorption follows from that by detailed balance. “At once” marks a constant over kT/h, about 10¹³ s⁻¹, where this theory fails and no spread is given. A reaction's rate is how fast an unreacted site is converted for good, if that were its only reaction. A product can fall back until its by-product leaves, or until a further step uses it up, which is assumed to take a second. Only the time that a site spends unreacted is counted, so a rate can exceed that step's. A layer's group that leaves as a molecule counts as lost only once it's in the gas. An H atom that splits off an arriving molecule on a metal is assumed not to return. The rate includes the wait for a molecule, so it can't exceed the collisions, and methods that all reach that limit may still differ on the barrier. Tunnelling, other conformers and a weakly bound molecule's free gliding are left out, so the spread isn't the whole error. These are single steps on an ideal face, and not rates of growth.", "celsius": [150, 250, 350], "pressures_Pa": {"precursor": 10, "inhibitor": 100, "co-reactant": 100}}, "surfaces": {"Ru(0001)": {"is": "bare Ru(0001)", "work_function_eV": {"r²SCAN+rVV10": 5.15}}, "Si₃N₄": {"is": "amorphous Si₃N₄ with 4.3 NH₂ and 4.3 NH per nm²", "note": "This is one patch of 1.2 nm² of one glass, whose sites differ from each other and from other patches'. Its top has tetrahedra that share an edge, which may be unusually reactive.", "slab's_band_edges_from_the_vacuum_eV": {"r²SCAN+rVV10": {"highest_filled": -4.53, "lowest_empty": -0.76}, "HSE06-D3(BJ)": {"highest_filled": -5.15, "lowest_empty": -0.75}}}}, "precursor_on_the_clean_surfaces": {"Ru(0001)": {"doubts": ["Some of these results are doubtful; see the notes after them."], "whole_molecule": {"held_by": "3 bonds between its Ti and the face's Ru and 3 bonds between its N and the face's Ru", "shortest_distances_Å": {"its Ti to the face's Ru": 2.76, "its N to the face's Ru": 2.16}, "its_most_stretched_bond": "Ti–N, by 8%", "bader_charge_of_the_bound_molecule_e": -0.11, "binding_energy_eV": {"r²SCAN+rVV10": -3.74, "rev-vdW-DF2": -3.02, "optB88-vdW": -2.98, "spread": "0.76 eV (20%)"}, "vibrations": "calculated", "desorption": {"log10_prefactor_per_second_at_250_C": 23.8, "log10_rate_constant_per_second": {"r²SCAN+rVV10": [-20.6, -12.1, -6.3], "rev-vdW-DF2": [-12.0, -5.1, -0.5], "optB88-vdW": [-11.5, -4.8, -0.2], "spread": [9.1, 7.3, 6.1]}}}, "fastest_reaction_by_r²SCAN+rVV10_at_250_C": {"equation": "Ti(NMe₂)₄ → C₈H₂₃N₄Ti* + H*, by C–H scission", "doubts": ["Some of these results are doubtful; see the notes after them."], "sort": "scission of one of its C–H bonds", "lengths_at_its_top_Å": {"C–H, parting": 1.52}, "bader_charge_of_the_gas's_atoms_at_its_end_e": -0.6, "reaction_energy_eV": {"r²SCAN+rVV10": -4.35, "rev-vdW-DF2": -3.58, "optB88-vdW": -3.42, "spread": "0.93 eV (21%)"}, "vibrations": "calculated", "log10_prefactor_per_second_at_250_C": 13.1, "notes_on_the_results": {"doubts": ["On its path the molecule comes near its periodic image, so the values include that contact."]}}, "other_reactions": [{"equation": "Ti(NMe₂)₄ → Ti(NMe₂)₃* + NMe₂*", "no_result": "DFT followed it, but its top, its product or its rate was unsound, so its values are left out. As calculated it wasn't clearly faster than those that are given, though it might be."}], "notes_on_the_results": {"doubts": ["The bound molecule comes within 3.0 Å of its periodic image, so its energy includes that contact."]}}, "Si₃N₄": {"cell": "1.16 nm², 105 atoms before the gas, 1×1 k-points and 510 eV", "whole_molecule": {"held_by": "1 hydrogen bond between its N and the face's H", "shortest_distances_Å": {"its N to the face's H": 2.11}, "bader_charge_of_the_bound_molecule_e": 0.01, "binding_energy_eV": {"r²SCAN+rVV10": -0.92, "rev-vdW-DF2": -0.82, "optB88-vdW": -1.13, "HSE06-D3(BJ)": -1.04, "ωB97M-V": -1.0, "spread": "0.31 eV (34%)"}, "vibrations": "calculated", "desorption": {"log10_prefactor_per_second_at_250_C": 18.4, "log10_rate_constant_per_second": {"r²SCAN+rVV10": [8.6, 10.5, 11.8], "rev-vdW-DF2": [9.8, 11.5, 12.6], "optB88-vdW": [6.1, 8.5, 10.1], "HSE06-D3(BJ)": [7.2, 9.3, 10.8], "ωB97M-V": [7.7, 9.7, 11.1], "spread": [3.7, 3.0, 2.5]}}}, "fastest_reaction_by_r²SCAN+rVV10_at_250_C": {"equation": "N–H* + Ti(NMe₂)₄ → N–Ti(NMe₂)₃* + HNMe₂", "sort": "exchange of its NMe₂ with the face's N–H", "lengths_at_its_top_Å": {"N–H, parting": 1.28, "H–N, forming": 1.3, "Ti–N, forming": 2.3}, "reaction_energy_with_the_by_product_in_the_gas_eV": {"r²SCAN+rVV10": -0.63, "rev-vdW-DF2": -0.52, "optB88-vdW": -0.76, "HSE06-D3(BJ)": -0.83, "ωB97M-V": -0.77, "spread": "0.31 eV (49%)"}, "the_same_with_the_product_settled_to_a_lower_form_which_the_rates_do_not_use_eV": {"r²SCAN+rVV10": -0.74, "rev-vdW-DF2": -0.64, "optB88-vdW": -0.87, "HSE06-D3(BJ)": -0.95, "ωB97M-V": -0.87, "spread": "0.31 eV (42%)"}, "desorption_barrier_of_the_by_product_eV": {"r²SCAN+rVV10": 0.23, "rev-vdW-DF2": 0.15, "optB88-vdW": 0.28, "HSE06-D3(BJ)": 0.11, "ωB97M-V": 0.18, "spread": "0.17 eV (74%)"}, "vibrations": "calculated", "log10_prefactor_per_second_at_250_C": 10.4}}}, "inhibitor_on_the_clean_surfaces": {"Ru(0001)": {"whole_molecule": {"held_by": "2 bonds between its S and the face's Ru", "shortest_distances_Å": {"its S to the face's Ru": 2.3}, "bader_charge_of_the_bound_molecule_e": -0.01, "binding_energy_eV": {"r²SCAN+rVV10": -2.08, "rev-vdW-DF2": -1.77, "optB88-vdW": -1.71, "spread": "0.37 eV (18%)"}, "vibrations": "calculated", "desorption": {"log10_prefactor_per_second_at_250_C": 18.3, "log10_rate_constant_per_second": {"r²SCAN+rVV10": [-5.8, -1.2, 1.9], "rev-vdW-DF2": [-2.1, 1.8, 4.5], "optB88-vdW": [-1.4, 2.4, 4.9], "spread": [4.4, 3.6, 3.0]}}}, "fastest_reaction_by_r²SCAN+rVV10_at_250_C": {"equation": "BuSH → SBu* + H*, by S–H scission", "sort": "scission of its S–H bond", "lengths_at_its_top_Å": {"S–H, parting": 1.4}, "bader_charge_of_the_gas's_atoms_at_its_end_e": -0.54, "vibrations": "calculated", "log10_prefactor_per_second_at_250_C": 12.3}, "other_reactions": [{"equation": "BuSH → C₄H₉S* + H*, by C–H scission", "doubts": ["Some of these results are doubtful; see the notes after them."], "notes_on_the_results": {"doubts": ["Its reaction energy is that of a lower form of the product, to which no way was calculated."]}}]}, "Si₃N₄": {"cell": "1.16 nm², 105 atoms before the gas, 1×1 k-points and 510 eV", "whole_molecule": {"held_by": "1 hydrogen bond between its H and the face's N and 1 hydrogen bond between its S and the face's H", "shortest_distances_Å": {"its H to the face's N": 2.03, "its S to the face's H": 2.5}, "bader_charge_of_the_bound_molecule_e": -0.04, "binding_energy_eV": {"r²SCAN+rVV10": -0.77, "rev-vdW-DF2": -0.71, "optB88-vdW": -0.87, "HSE06-D3(BJ)": -0.88, "ωB97M-V": -0.77, "spread": "0.17 eV (22%)"}, "vibrations": "calculated", "desorption": {"log10_prefactor_per_second_at_250_C": 17.4, "log10_rate_constant_per_second": {"r²SCAN+rVV10": [9.4, 10.9, 11.9], "rev-vdW-DF2": [10.1, 11.5, 12.4], "optB88-vdW": [8.2, 9.9, 11.1], "HSE06-D3(BJ)": [8.0, 9.8, 11.0], "ωB97M-V": [9.4, 10.9, 11.9], "spread": [2.1, 1.7, 1.4]}}}, "fastest_reaction_by_r²SCAN+rVV10_at_250_C": {"equation": "NH₂* + BuSH → SBu* + NH₃", "sort": "condensation of its S–H with the face's N–H group", "lengths_at_its_top_Å": {"S–H, parting": 2.42, "H–N, forming": 1.02, "Si–S, forming": 2.84}, "reaction_energy_with_the_by_product_in_the_gas_eV": {"r²SCAN+rVV10": -0.19, "rev-vdW-DF2": -0.22, "optB88-vdW": -0.29, "HSE06-D3(BJ)": -0.34, "ωB97M-V": -0.2, "spread": "0.15 eV (79%)"}, "the_same_with_the_product_settled_to_a_lower_form_which_the_rates_do_not_use_eV": {"r²SCAN+rVV10": -0.32, "rev-vdW-DF2": -0.33, "optB88-vdW": -0.42, "HSE06-D3(BJ)": -0.46, "ωB97M-V": -0.36, "spread": "0.14 eV (44%)"}, "desorption_barrier_of_the_by_product_eV": {"r²SCAN+rVV10": 0.54, "rev-vdW-DF2": 0.51, "optB88-vdW": 0.57, "HSE06-D3(BJ)": 0.56, "ωB97M-V": 0.55, "spread": "0.06 eV (11%)"}, "vibrations": "calculated", "log10_prefactor_per_second_at_250_C": 11.6}, "other_reactions": [{"equation": "BuSH → SBu* + H*, by S–H scission, opening one of the face's Si–N bonds", "notes_on_the_results": {"doubts": ["At 250 °C its product mostly falls back."]}}]}}, "inhibitor_layers": {"Ru(0001)": {"form": "a layer of C₄H₉S from BuSH, held by S–Ru bonds (BuSH → C₄H₉S* + ½ H₂)", "molecules_in_the_cell": 9, "molecules_per_nm2": 5.7, "height_Å": 7.7, "bonds_to_the_face": {"S–Ru": {"for_each_molecule": 2.8, "mean_Å": 2.37}}, "share_of_the_face_hidden_from_above": 0.99, "widest_opening_from_above_Å": 0.2, "widest_opening_with_one_missing_Å": 2.3, "energy_of_adding_the_first_eV": {"r²SCAN+rVV10": -2.93, "rev-vdW-DF2": -2.64, "optB88-vdW": -2.6, "spread": "0.33 eV (11%)"}, "loss_by_heat": {"equation": "C₄H₉S* → C₄H₉* + S*", "doubts": ["Some of these results are doubtful; see the notes after them."], "reaction_energy_eV": {"r²SCAN+rVV10": 0.16, "rev-vdW-DF2": 0.11, "optB88-vdW": 0.09, "spread": "0.07 eV (44%)"}, "vibrations": "calculated and estimated", "log10_rate_of_crossing_its_top_per_molecule_per_second": {"r²SCAN+rVV10": [4.7, 6.3, 7.4], "rev-vdW-DF2": [5.4, 6.8, 7.8], "optB88-vdW": [5.0, 6.5, 7.6], "spread": [0.7, 0.5, 0.4]}, "notes_on_the_results": {"doubts": ["By r²SCAN+rVV10 at 250 °C its product mostly falls back, so its rate of crossing is an upper limit on its decomposing by this path.", "In C₄H₉S* → C₄H₉* + S* nothing was followed to the gas. Its products were reached by no joined path, and may still lie far above their lowest places. So the molecule may decompose nearly as fast as it crosses that top.", "Its reaction energy is that of a lower form of the product, to which no way was calculated.", "The layer is crowded, in that its weakest molecule gains 1.0 eV less than a lone one in r²SCAN+rVV10. Any one molecule's loss can relieve that, so a fast loss may only thin the layer.", "Some states of C₄H₉S* → C₄H₈ + SH* were found at another of the layer's molecules than its first path, so the atoms that are listed for those may be a bystander's."]}}, "loss_by_H₂O": {"equation": "C₄H₉S* + H₂O → BuSH + OH*", "doubts": ["Some of these results are doubtful; see the notes after them."], "note": "In r²SCAN+rVV10 its top is crossed far faster than this, and the rate is set by the escape of what leaves.", "reaction_energy_with_the_by_product_adsorbed_eV": {"r²SCAN+rVV10": 0.85, "rev-vdW-DF2": 0.96, "optB88-vdW": 0.89, "spread": "0.11 eV (13%)"}, "reaction_energy_with_the_by_product_in_the_gas_eV": {"r²SCAN+rVV10": 2.14, "rev-vdW-DF2": 2.06, "optB88-vdW": 2.19, "spread": "0.13 eV (6%)"}, "the_same_with_the_product_settled_to_a_lower_form_which_the_rates_do_not_use_eV": {"r²SCAN+rVV10": 1.51, "rev-vdW-DF2": 1.43, "optB88-vdW": 1.52, "spread": "0.09 eV (6%)"}, "vibrations": "calculated", "notes_on_the_results": {"doubts": ["A stretch of its way has no located saddle, and a higher one may lie there.", "The layer is crowded, in that its weakest molecule gains 1.0 eV less than a lone one in r²SCAN+rVV10. Any one molecule's loss can relieve that, so a fast loss may only thin the layer."]}}}, "Si₃N₄": {"height_Å": 4.0, "bonds_to_the_face": {"S–Si": {"for_each_molecule": 1.0, "mean_Å": 2.16}}, "share_of_the_face_hidden_from_above": 0.75, "widest_opening_with_one_missing_Å": 5.9, "face's_protons_left_in_the_cell": {"N–H": 9}, "energy_of_adding_the_first_eV": {"r²SCAN+rVV10": -0.42, "rev-vdW-DF2": -0.42, "optB88-vdW": -0.54, "HSE06-D3(BJ)": -0.61, "ωB97M-V": -0.45, "spread": "0.19 eV (45%)"}, "notes_on_the_results": {"doubts": ["By r²SCAN+rVV10 this form wouldn't be taken up in 100 s at 100 Pa and then stay for a second, between 100 and 300 °C, so the layer may not form."]}}}, "precursor_on_a_full_layer": {"Ru(0001)": {"note": "These take the layer as given, though r²SCAN+rVV10 doesn't show it to stay at 150 or 250 or 350 °C.", "whole_molecule": {"held_by": "no bond or hydrogen bond, going by distances", "shortest_distances_Å": {"its H to an inhibitor's H": 2.25}, "height_of_its_Ti_above_the_undisturbed_layer's_highest_heavy_atom_Å": 3.5, "bader_charge_of_the_bound_molecule_e": 0.02, "binding_energy_eV": {"r²SCAN+rVV10": -0.62, "rev-vdW-DF2": -0.52, "optB88-vdW": -0.81, "spread": "0.29 eV (47%)"}, "vibrations": "estimated", "desorption": {"log10_rate_constant_per_second": {"r²SCAN+rVV10": [12.8, "at once", "at once"], "rev-vdW-DF2": ["at once", "at once", "at once"], "optB88-vdW": [10.5, 12.2, "at once"]}}}}, "Si₃N₄": "It wasn't calculated, since this layer isn't shown to stay at any of these temperatures, by any of the methods."}, "precursor_on_a_layer_with_one_molecule_missing": {"Ru(0001)": {"note": "These take the layer as given, though r²SCAN+rVV10 doesn't show it to stay at 150 or 250 or 350 °C.", "whole_molecule": {"held_by": "no bond or hydrogen bond, going by distances", "shortest_distances_Å": {"its H to an inhibitor's H": 2.19}, "height_of_its_Ti_above_the_undisturbed_layer's_highest_heavy_atom_Å": 2.7, "bader_charge_of_the_bound_molecule_e": 0.01, "binding_energy_eV": {"r²SCAN+rVV10": -0.63, "rev-vdW-DF2": -0.56, "optB88-vdW": -0.86, "spread": "0.30 eV (48%)"}, "vibrations": "estimated", "desorption": {"log10_rate_constant_per_second": {"r²SCAN+rVV10": [12.6, "at once", "at once"], "rev-vdW-DF2": ["at once", "at once", "at once"], "optB88-vdW": [9.9, 11.6, 12.8]}}}, "fastest_reaction_by_r²SCAN+rVV10_at_250_C": {"equation": "Ti(NMe₂)₄ → C₈H₂₃N₄Ti* + H*, by C–H scission", "doubts": ["Some of these results are doubtful; see the notes after them."], "sort": "scission of one of its C–H bonds", "lengths_at_its_top_Å": {"C–H, parting": 1.85}, "reaction_energy_eV": {"r²SCAN+rVV10": 0.34, "rev-vdW-DF2": 0.53, "optB88-vdW": 0.16, "spread": "0.37 eV (109%)"}, "vibrations": "estimated", "log10_prefactor_per_second_at_250_C": 9.0, "notes_on_the_results": {"doubts": ["Its saddle wasn't followed down to the reactants and the products.", "Its product has a TiC₈H₂₃N₄ with no bond to the face or the layer. Whether that would stay wasn't calculated."]}}}, "Si₃N₄": "It wasn't calculated, since this layer isn't shown to stay at any of these temperatures, by any of the methods."}, "comparison": {"about": "These are calculated steps on ideal slabs, and no forecast of whether or where a film grows, even where the methods agree. A rule that we built on such steps called 22 of 50 published cases of selective deposition rightly (44%), where always saying “no selectivity” gets 25. What follows comes from the same states as the rates above. The precursor's uptake is how often an empty site gains it for at least a second. Where the bound molecule stays that long, every collision is assumed to count, less any that a calculated saddle before that state turns back. Otherwise it's the collisions times the chance of its likeliest reaction that leaves its central atom there. It has a range where a product can fall back or carry that atom off, or where the whole molecule, if it ignored its neighbours, would fill most sites but leaves within a second, as the further step that uses that state up takes a second or no time. Where r²SCAN+rVV10 has a by-product leave within that second, its calculated exit is the further step, and gives no range. By our own criterion the inhibitor stays where a lone molecule takes the layer's form within 100 s at 100 Pa, and then can't return to the gas within a second. A form that loses an H to a metal, or an acidic one to a bare metallic nitride's N or a metal's adsorbed O (whose hop to the metal is assumed), stays instead unless it's over 0.2 eV uphill in free energy, with that H adsorbed or gone as H₂ at 0.1 Pa, and always where we lack the H's energy. The layer is then taken to be complete, unless heat removes one of its molecules, or takes one over the top of a scission on a metal (other than a β hydrogen's), within a second, which may only thin it, and the precursor then has no rate. Nor has it where a form that wouldn't last crosses such a top, or loses one of two fragments other than H, sooner than it returns to the gas. Otherwise, where no form stays the surface is taken to be clean, though a few molecules may still break there, and where only another form does, whose layer wasn't calculated, the precursor has no rate. A layer is full by our own cut-off on what a further molecule gains, and a missing molecule's site is as it was before the inhibitor came. Further bonds, cross-links and reactions of a molecule's leftover ligands are left out, and only a few sorts of loss were searched. A form that has given off a by-product is assumed not to return, though on a hydroxylated oxide it might, by taking a neighbouring OH's proton.", "the_inhibitor's_fate": {"Ru(0001)": {"r²SCAN+rVV10": ["thins or decomposes", "thins or decomposes", "thins or decomposes"], "rev-vdW-DF2": ["thins or decomposes", "thins or decomposes", "thins or decomposes"], "optB88-vdW": ["thins or decomposes", "thins or decomposes", "thins or decomposes"]}, "Si₃N₄": {"r²SCAN+rVV10": ["reacts too slowly to stay", "reacts too slowly to stay", "reacts too slowly to stay"], "rev-vdW-DF2": ["reacts too slowly to stay", "reacts too slowly to stay", "reacts too slowly to stay"], "optB88-vdW": ["reacts too slowly to stay", "reacts too slowly to stay", "reacts too slowly to stay"], "HSE06-D3(BJ)": ["reacts too slowly to stay", "reacts too slowly to stay", "reacts too slowly to stay"], "ωB97M-V": ["reacts too slowly to stay", "reacts too slowly to stay", "reacts too slowly to stay"]}}, "log10_of_the_precursor's_uptake_on_Ru(0001)_over_that_on_Si₃N₄": {"without the inhibitor": {"r²SCAN+rVV10": [3.3, 4.2, 4.8], "rev-vdW-DF2": [4.9, 5.5, 5.9], "optB88-vdW": [1.1, 2.4, 3.3], "spread": [3.8, 3.1, 2.6]}}, "at_250_C": {"the inhibitor": "By r²SCAN+rVV10, on Ru(0001) the inhibitor thins or decomposes, and on Si₃N₄ it reacts too slowly to stay. On Ru(0001) heat breaks up a better-held molecule of the layer in very roughly 10^-6 s (C₄H₉S* → C₄H₉* + S*, +0.2 eV), though its fragments may rejoin. What that leaves can differ from the calculated gap. On Si₃N₄ the inhibitor would react in about 10^4.7 s, so a longer dose or a slightly lower barrier would leave some of it.", "without the inhibitor": "By r²SCAN+rVV10, on Ru(0001) the precursor binds by 3.7 eV and stays, and is assumed to be taken up at every collision, which is an upper limit, as any barrier on its way in is left out. On Si₃N₄ the precursor is taken up by reacting (N–H* + Ti(NMe₂)₄ → N–Ti(NMe₂)₃* + HNMe₂), at about 10^0 s⁻¹. Its calculated uptake is at least tenfold faster on Ru(0001) by all 3 methods. It's over 1 s⁻¹ on both by optB88-vdW."}}, "run_times": {"about": "Measured hours of all the calculations that this pair draws on, most of which other records share. A card is a GPU.", "programs": ["dft", "dft", "PET-MAD-S 1.6.0", "dft-python", "simple-dftd3 1.7"], "r²SCAN+rVV10": {"core_hours": 2517.02}, "rev-vdW-DF2": {"core_hours": 239.57}, "optB88-vdW": {"core_hours": 327.93}, "HSE06-D3(BJ)": {"core_hours": 9.12, "card_hours": 0.07}, "ωB97M-V": {"core_hours": 17.62, "card_hours": 0.13}, "searches, and other runs": {"core_hours": 919.58, "card_hours": 0.25}}}